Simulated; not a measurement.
{"step": "CCHCHCCHC* → CHCCHCHC* + C*", "covered_by": "N*, 4 in the cell, or 4.0 a nm²", "face": "Rh(111)", "about": "Part of a network of reactions for the thermal atomic layer deposition of Rh on itself. The slab was cut from the crystal at rev-vdW-DF2's lattice (a = 3.811 Å), and is 6.6 Å thick, with its lowest 50% of atoms held. In rev-vdW-DF2's tests of this slab with Cl, CO and an adatom, a finer k-mesh than the energies' moved an energy of adsorption by up to 0.01 eV (0.6%), a wider cell (where the site was the same) by 0.04 eV (2.1%), and more held layers by 0.06 eV (3.0%), where the percentages are of those energies' mean size. The clean slab has no moment in rev-vdW-DF2, but r²SCAN+rVV10 has a magnetic state that is 3 meV an atom lower, which isn't used.", "method": "Plane-wave PAW DFT in our DFT code. rev-vdW-DF2 made the structures and vibrations, from starts that learned potentials proposed, and r²SCAN+rVV10, optB88-vdW and RPBE are single points on those structures. optB88-vdW is close kin to rev-vdW-DF2, so their agreement shows little. RPBE has no dispersion, so it binds large fragments too weakly, to the slab and to each other. A star marks what is adsorbed. Energies are electronic, with no zero-point energy unless they say so. PET-MAD ran with D3 dispersion. The slab is Rh64, with its lowest 32 atoms held, in a cell of 1.01 nm² by 25 Å, with a dipole correction. Its k-mesh is 2×2 shifted for structures and 3×3 shifted for energies, which are extrapolated from a Gaussian smearing of 0.2 eV. Each energy had a search for lower electronic states. rev-vdW-DF2's also tested for a magnet, and the other methods have spin only where it found one. In a bond or a structure the slab's atoms are marked (s) and the layer's (l), and z is from the slab's highest atom under the layer alone. Atoms count as bonded within 1.22 times the sum of their covalent radii plus 0.1 Å, and hollows of different stacking aren't told apart. Wavenumbers are with the slab held still, so by the reduced mass the stretch of a bond to one of its atoms is too low, by up to about half where that atom is much the lighter. The layer is held still too, so the stretch of a heavy atom's bond to one of its light atoms can be several times too low. The layer's copies are spectators, and whatever the equation names is added to them. Every structure has that same count, which stay whole on the slab but are arranged anew, and its energy is taken against the layer alone, as its own search arranged it, which needn't be the lowest way. What is added can squeeze the spectators into the rest of a small cell, which can cost more than on a wide face at this coverage. Only a metal atom that is added, bare or in a complex, may bond to spectators, and not if one of its ligands is their like. Any other bond to one counts as another species, and so as another step. Whether such a layer would form, or last at a process's temperature, isn't tested here. Each reactant and product is at its lowest found, in a cell of its own with the whole layer.", "the_layer_alone_in_rev-vdW-DF2": {"copies_by_their_bonds": {"N to 3 Rh": 4}}, "search": "The learned potential PET-MAD began 18 scans and 40 guesses with the bonds half made, tried tops in 64 further arrangements of the spectators, and refined the lowest. DFT tried 3 of its lowest paths, and a lower one may exist. Moves between sites, of the spectators too, are taken to be faster than the step.", "known_errors": ["Against 15 barriers of small molecules on Ru, Rh, Ir and NiAl, derived from measurements (three are those of functionals that match molecular beams, one of them RPBE), the mean absolute error was 0.41 eV (46% of the mean size) in rev-vdW-DF2, 0.50 (55%) in r²SCAN+rVV10, 0.35 (39%) in optB88-vdW and 0.16 (18%) in RPBE. On average rev-vdW-DF2 put the 7 from the gas 0.56 eV (77%) too low, the 5 splittings on the surface 0.29 eV (31%) too low and the 3 recombinations 0.28 eV (22%) too high. In rev-vdW-DF2, 29 differences between them of over 0.2 eV (0.87 on average) were 58% off, and 86% had the right sign. So rev-vdW-DF2 missed our pass mark (0.2 eV and 25%, with differences under 50% off and 85% right in sign). RPBE met it. Trends between faces are barely tested. No measured case had a halogen, a precursor or a large ligand, or was on Mo or a silicide.", "That check is of clean faces. Among spectators only two values were checked, water's binding among O on Ru and CO's barrier to burning among O on Rh (with 0.44 of a layer, against the measured 0.5), and the mean absolute error was 0.18 eV (20% of the mean size) in rev-vdW-DF2, 0.33 (37%) in r²SCAN+rVV10, 0.18 (21%) in optB88-vdW and 0.27 (30%) in RPBE. These are too few for a pass.", "A lower arrangement may exist. A fragment that is no step's reactant has seldom had such a start.", "Of 161 random states and tops on covered faces, a search twice as long from another seed found one lower by over 0.1 eV for 29 (18%), by 1.12 eV at most, and only a higher one for 25. It found one for 1 of the 2 that had none.", "In 14 random cases with no spin in the narrower cells, VASP's r²SCAN+rVV10 gave the saddles' heights over their two ends within 0.008 eV of this program's on average (1.0% of their mean size), and 0.04 eV at worst."], "outcome": "The top is a saddle that was converged on DFT's forces, with a negative curvature along its mode. DFT relaxations from its two sides gave the structures before and after it. Those could stop at 0.05 eV/Å, so either may be a shelf and no true minimum.", "top_above_the_reactants_eV": {"covered": {"rev-vdW-DF2": 1.5, "r²SCAN+rVV10": 1.63, "optB88-vdW": 1.38, "RPBE": 1.28, "range": "0.35 eV, 24% of their mean size (0.25 eV without RPBE)"}, "clean": {"rev-vdW-DF2": 1.34, "r²SCAN+rVV10": 1.43, "optB88-vdW": 1.23, "RPBE": 1.16}}, "top_above_the_products_eV": {"covered": {"rev-vdW-DF2": 1.2, "r²SCAN+rVV10": 1.28, "optB88-vdW": 1.18, "RPBE": 1.25, "range": "0.10 eV, 8% of their mean size (0.10 eV without RPBE)"}, "clean": {"rev-vdW-DF2": 1.1, "r²SCAN+rVV10": 1.2, "optB88-vdW": 1.07, "RPBE": 1.08}}, "reaction_energy_eV": {"covered": {"rev-vdW-DF2": 0.3, "r²SCAN+rVV10": 0.34, "optB88-vdW": 0.19, "RPBE": 0.02, "range": "0.32 eV, 151% of their mean size (0.15 eV without RPBE)", "signs": "too near zero to tell"}, "clean": {"rev-vdW-DF2": 0.24, "r²SCAN+rVV10": 0.23, "optB88-vdW": 0.16, "RPBE": 0.08}}, "rise_of_the_top_from_the_clean_face_eV": {"rev-vdW-DF2": 1.03, "r²SCAN+rVV10": 1.13, "optB88-vdW": 0.99, "RPBE": 1.01, "range": "0.14 eV, 13% of their mean size (0.14 eV without RPBE)", "signs": "agree"}, "rates": {"about": "By transition-state theory, at kT/h over the highest in free energy of the top and the two sides, with no tunnelling, diffusion or count of equivalent paths. Where two fragments meet, a constant is per site, and is to be multiplied by both coverages. The adsorbate's atoms vibrate harmonically on a rigid slab, with imaginary modes and those under 50 cm⁻¹ raised to that, which understates the entropy of what is loosely bound. They leave out the layer's own vibrations and the entropy of its arrangements.", "°C": [200, 300, 400], "forward": {"rev-vdW-DF2_zero_point_change_to_the_top_eV": -0.06, "rev-vdW-DF2_prefactor_over_the_top_at_300_°C_per_s": "2.5e+13", "log10_rate_constant_per_s": {"rev-vdW-DF2": [-2.0, 0.8, 2.7], "r²SCAN+rVV10": [-3.3, -0.3, 1.8], "optB88-vdW": [-0.7, 1.9, 3.6], "RPBE": [0.4, 2.7, 4.4], "range": [3.7, 3.0, 2.6], "range_without_RPBE": [2.6, 2.2, 1.8]}}, "backward": {"rev-vdW-DF2_zero_point_change_to_the_top_eV": -0.02, "rev-vdW-DF2_prefactor_over_the_top_at_300_°C_per_s": "7.0e+12", "log10_rate_constant_per_s": {"rev-vdW-DF2": [0.3, 2.5, 4.1], "r²SCAN+rVV10": [-0.7, 1.7, 3.4], "optB88-vdW": [0.4, 2.6, 4.2], "RPBE": [-0.3, 2.0, 3.6], "range": [1.1, 0.9, 0.8], "range_without_RPBE": [1.1, 0.9, 0.8]}}}, "in_rev-vdW-DF2": {"apart": {"CCHCHCCHC*": "C to 3 Rh (×3); C to 1 Rh (×3)", "C*": "C to 3 Rh", "CHCCHCHC*": "C to 3 Rh; C to 1 Rh; C to 2 Rh"}, "along_the_path": {"before": {"eV_against_the_top_on_the_structures_mesh": -1.36, "parting_C1–C2_Å": 1.43, "bonded": "C to 3 Rh (×2); C to 1 Rh (×2)"}, "top": {"eV_against_the_top_on_the_structures_mesh": 0.0, "parting_C1–C2_Å": 2.22, "bonded": "C to 3 Rh (×2); C to 1 Rh (×2)"}, "after": {"eV_against_the_top_on_the_structures_mesh": -0.39, "parting_C1–C2_Å": 2.86, "bonded": "C to 3 Rh (×2); C to 2 Rh (×2)"}}, "at_the_top": {"bonds_to_the_slab_Å": {"C1–Rh(s)": [1.86, 1.9, 2.02], "C2–Rh(s)": [2.01], "C4–Rh(s)": [2.06], "C9–Rh(s)": [1.93, 2.02, 2.04]}, "own_bonds_Å": {"C2–H3": 1.09, "C2–C4": 1.35, "C4–C5": 1.43, "C5–H6": 1.09, "C5–C7": 1.37, "C7–H8": 1.09, "C7–C9": 1.42}, "bader_charge_e": -0.61, "bader_charges_e": {"C1": -0.34, "C2": -0.13, "H3": 0.1, "C4": -0.12, "C5": 0.03, "H6": 0.06, "C7": 0.01, "H8": 0.08, "C9": -0.3}, "work_function_eV": {"the_layer_alone": 5.8, "with_it": 5.01}, "wavenumbers_cm-1": "224i 109 198 266 342 357 399 408 495 499 515 527 597 705 741 753 891 990 1031 1104 1151 1327 1435 1476 3052 3064 3097", "to_the_nearest_spectators_Å": ["C9–N(l) 3.23", "C1–N(l) 3.28", "C2–N(l) 3.54"], "structure_Å": "C1 0.00 0.00 1.14; C2 -2.01 0.49 1.96; H3 -1.80 1.22 2.74; C4 -2.71 -0.67 2.04; C5 -3.39 -1.31 3.12; H6 -3.27 -0.98 4.15; C7 -4.21 -2.34 2.74; H8 -4.85 -2.93 3.41; C9 -4.22 -2.55 1.33; Rh(s) 1.22 0.84 0.02; Rh(s) -0.14 -1.59 0.12; Rh(s) -1.50 0.75 0.03; Rh(s) -2.89 -1.54 0.19; Rh(s) -4.12 -3.92 -0.03; Rh(s) -5.54 -1.63 0.09; N(l) -6.98 -0.89 1.13; N(l) -0.17 -3.27 1.10; N(l) -1.46 3.87 1.06"}}, "run_times": ["a search for a fragment's layers with the learned potential PET-MAD (84 atoms): 974 s on 16 vCPUs (AMD EPYC).", "anneals by molecular dynamics, and relaxations with a learned potential, and not DFT (68 atoms): 95 s on one shared H100.", "relaxations with a learned potential, and not DFT (68 atoms): 1 s on one shared H100.", "rev-vdW-DF2 relaxation of a slab in our DFT code, 5 runs (68 atoms): 28 to 56 s each on 16 vCPUs (AMD EPYC, Intel Xeon).", "rev-vdW-DF2 single point on a slab in our DFT code, with a search for lower electronic states, 4 runs (68 to 77 atoms): 26 to 340 s each on 16 vCPUs (AMD EPYC).", "a search for a fragment's poses with the learned potential PET-MAD (73 atoms): 544 s on 16 vCPUs (AMD EPYC).", "a search for a step's saddles with the learned potential PET-MAD, 2 runs (73 to 77 atoms): 404 to 539 s each on 16 vCPUs (AMD EPYC).", "a search for a fragment's poses among spectators with the learned potential PET-MAD (77 atoms): 216 s on 16 vCPUs (AMD EPYC).", "rev-vdW-DF2 search for a saddle and its ends in our DFT code, with the learned potential PET-MAD choosing the steps (77 atoms): 1,944 s on 16 vCPUs (Intel Xeon).", "r²SCAN+rVV10 single point on a slab in our DFT code, with a search for lower electronic states, 2 runs (68 to 77 atoms): 151 to 502 s each on 16 vCPUs (AMD EPYC, Intel Xeon).", "optB88-vdW single point on a slab in our DFT code, with a search for lower electronic states, 2 runs (68 to 77 atoms): 60 to 216 s each on 16 vCPUs (Intel Xeon).", "RPBE single point on a slab in our DFT code, with a search for lower electronic states, 2 runs (68 to 77 atoms): 55 to 93 s each on 16 vCPUs (AMD EPYC, Intel Xeon).", "rev-vdW-DF2 force constants of an adsorbate by finite differences in our DFT code, 2 runs (77 atoms): 441 to 1,299 s each on 16 vCPUs (AMD EPYC, Intel Xeon)."]}